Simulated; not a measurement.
{"formula": "Sc2W3O12", "space_group": "Pbcn", "property": "lattice thermal conductivity", "of": {"temperature_K": 600}, "method": {"name": "the phonons' Boltzmann equation with three-phonon, four-phonon and isotope scattering, and wave-like tunnelling between branches, on forces from r²SCAN", "program": "The DFT code, phono3py 4.13 and FourPhonon 1.3, with our own scripts for the force constants", "known_error": "In our tests near 300 K, some in PBEsol, crystals that were too anharmonic for this method or had imaginary modes came out at 0.3 to 4 times the measured value."}, "notes": ["An element's sites are numbered in the order in which the structure lists them.", "Wavevectors q are in the reciprocal axes of the conventional cell.", "The values leave out spin–orbit coupling.", "The remaining notes are on the crystal's structure and ground state.", "In a wide-gap oxide of Ti, V, Nb, Ta, Mo or W, the gap in r²SCAN is typically 0 to 15% below the measured edge of absorption, by our tests."], "caution": "Some of these results are doubtful; see the notes after them.", "structure": {"cell": {"a": 13.365, "b": 9.621, "c": 9.718}, "sites": [["Sc", "8d", 0.119, 0.2493, 0.0342], ["W", "4c", 0, 0.9755, 0.25], ["W", "8d", 0.1444, 0.3959, 0.3809], ["O", "8d", 0.0275, 0.3216, 0.4247], ["O", "8d", 0.0604, 0.1301, 0.8742], ["O", "8d", 0.0904, 0.0828, 0.1689], ["O", "8d", 0.1397, 0.4219, 0.9081], ["O", "8d", 0.1692, 0.3634, 0.2044], ["O", "8d", 0.2392, 0.3212, 0.4853]], "relaxed_in": "r²SCAN", "starting_structure": "a measured one from the Crystallography Open Database"}, "values": {"conductivity_W_per_m_K": null}, "ground_state": {"method": "r²SCAN", "program": "dft", "energy_above_hull_meV_per_atom": 0, "magnetic_order": "none"}, "notes_on_the_results": {"notes": ["The conductivity isn't settled, since at 600 K the calculated widths of its phonons are on average 33.0% of their frequencies, counting none as over 100%, and we trust this perturbation theory only up to 8%. Without four-phonon scattering, whose calculated rates are unsure once they are so high, the mean width would be 9.5%. The fitted force constants give no imaginary phonon.", "The solution itself came to 0.87 W/(m K), as a mean over directions. That and the figures below may be far off, and count as no values. In our tests, crystals that were too anharmonic mostly came out at 0.4 to 0.9 times their measured conductivities, but CuI at 4 times. The force constants were fitted to the forces in 36 randomly displaced supercells, with Born charges found by perturbation theory with r²SCAN.", "By direction, the solution came to 0.84 W/(m K) along a, 0.92 along b and 0.86 along c.", "The heat capacity is 2.04 MJ/(m³ K). In displacements as large as classical thermal motion's, the cubic forces are 20% of the harmonic ones. The strongest bonds set that figure, which says little of a loosely held atom. Over all the modes, most of which carry little heat, the phonons' widths are on average 33.0% of their frequencies, and would be 9.5% without four-phonon scattering. Four-phonon collisions make 57% of the scattering of those that carry the heat.", "Half of the heat is carried by phonons below 76 cm⁻¹, and nine tenths below 357, in a spectrum that reaches 1028 and whose widest gap runs from 417 to 821. Half is carried by free paths of over 0.18 nm, in modes that hold 4.3% of the heat capacity. Half is carried by phonons that are faster than 1.3 km/s, and half by those that live longer than 0.17 ps. These medians follow whichever modes still carry the heat, so more scattering can raise them.", "By frequency, in steps of 50 cm⁻¹ from zero, the shares of the heat are 42, 14, 9, 8, 3, 7, 6, 6 and 2%, with 3% above 450. By branch, counted from the lowest at each wavevector, the first 6 carry 20, 8, 3, 3, 2 and 1%, and the other 198 together 63%.", "These are the 8 modes with the largest shares of the heat on this mesh of 75 wavevectors, each with its number of equivalent wavevectors, its frequency, speed and lifetime, and their joint share: branch 1 at q = (0, 1/5, 0), ×2, 15 cm⁻¹, 2.0 km/s, 8.2 ps, 10.8%; branch 1 at q = (0, 1/5, 1/5), ×4, 20 cm⁻¹, 2.0 km/s, 1.4 ps, 3.3%; branch 2 at q = (0, 0, 1/5), ×2, 18 cm⁻¹, 2.4 km/s, 1.7 ps, 3.2%; branch 1 at q = (0, 0, 1/5), ×2, 13 cm⁻¹, 1.7 km/s, 2.3 ps, 2.1%; branch 2 at q = (0, 1/5, 1/5), ×4, 21 cm⁻¹, 2.0 km/s, 0.90 ps, 2.1%; branch 3 at q = (1/3, 0, 0), ×2, 21 cm⁻¹, 1.7 km/s, 0.98 ps, 1.3%; branch 4 at q = (0, 1/5, 0), ×2, 30 cm⁻¹, 3.7 km/s, 0.23 ps, 1.0%; branch 1 at q = (1/3, 0, 0), ×2, 16 cm⁻¹, 1.8 km/s, 0.63 ps, 0.9%. The modes nearest Γ also stand for the longer waves that the mesh misses, so their shares, and those of the lowest frequencies, depend on the mesh. The four-phonon rates are sampled at random, so the lifetime and share of a mode that is scattered mostly that way can be far off.", "It would be 15% higher without four-phonon scattering, the same with one isotope of each element, and the same by relaxation times, which treat every collision as resisting the flow. Tunnelling between modes gives 95% of it, or 0.83 W/(m K), which is left out of the shares of the heat above. In grains of 100 nm, whose walls scatter every phonon, it is 0.87 W/(m K), or 100% as much. Of the heat in those grains, tunnelling aside, half is carried below 80 cm⁻¹ and nine tenths below 359, and the lowest three branches carry 29%. With the bulk crystal's tunnelling, the conductivity within such a grain is 0.84 W/(m K) along a, 0.92 along b and 0.86 along c. Tunnelling isn't calculated again for the mean values without four-phonon scattering, with one isotope of each element and in grains, but is held at 0.83 W/(m K).", "By the fitted force constants, the lowest optical mode at Γ is 17 cm⁻¹, with 79% of its kinetic energy on O (20% on O4 and 14% on O6) and 21% on W (19% on W1); and the lowest mode of the waves that double the cell, at q = (1/2, 1/2, 0), is 9 cm⁻¹, with 49% of its kinetic energy on O (18% on O2) and 44% on W (43% on W2). Under 40 cm⁻¹ the fit can be off by tens of cm⁻¹, and can hide a weak instability.", "At 600 K its phonons are strongly damped. Heat then also shifts their frequencies, which is left out, and can change the value by a third or more. The widths and the four-phonon share may be too high, and the conductivity too low, since the crystal has stiff bonds, with phonons up to 1028 cm⁻¹, and where such bonds swing, as in a molecular ion, this method can overstate four-phonon scattering.", "In its harmonic spectrum, by frozen waves, a mode at Γ or on the zone's boundary is too soft, beside the calculation's noise, to be sure of its frequency or that it's real."]}, "run_times": {"this_property": ["Drawing of randomly displaced supercells: 9 s on 4 vCPUs (AMD EPYC).", "r²SCAN single point, 40 runs: from 20 s (204 atoms, 1 k-point) to 2.1 min (340 atoms, 2 k-points) on 16 vCPUs (AMD EPYC), summing to 41 min.", "r²SCAN DFPT permittivity and Born charges with their ground state (68 atoms, 8 k-points, further k-points of its own for the field's response): 2.1 min on 16 vCPUs (AMD EPYC).", "phono3py and FourPhonon, phonon Boltzmann transport with three-phonon scattering and randomly sampled four-phonon processes, after a fit of force constants to given forces (68 atoms, 75 three-phonon q-points): 19 min on 16 vCPUs (AMD EPYC).", "Together these used 17 vCPU-hours."]}}